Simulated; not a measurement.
{"formula": "CsPbCl3", "space_group": "Pm-3m", "property": "an insulator's quasiparticle gap, as photoemission measures it", "method": {"name": "a repeat of G₀W₀, starting from the crystal as relaxed in r²SCAN+rVV10", "program": "VASP 6.6.1", "settings": {"start": "r²SCAN"}, "as_run": ["G₀W₀ was repeated only on a coarser k-mesh and with the smaller bases, with no estimate of the repeat's own error. The corrections for finer meshes and for the largest basis are our DFT code's in both results, and are unchecked."], "by_quantity": ["band gap, least direct gap: G₀W₀ from r²SCAN"], "the_first_calculation_in_general": "One step of many-body perturbation theory corrects a starting functional's band edges for screened exchange and correlation. Excitons, phonons and spin–orbit coupling, which usually lower absorption edges, are left out. Started from r²SCAN it averaged 0.1 eV above 24 simple solids' measured gaps, and started from HSE06 0.3, scattering by 0.2. From r²SCAN, shallow filled d levels left gaps too narrow, by 1.4 eV in CuCl and 0.5 in ZnO, probably partly because our basis is incomplete. Our DFT code calculates the quasiparticle levels. Our own scripts extrapolate them in plane waves and k-points, interpolate the corrections onto the crystal's denser bands, and for heavy atoms may estimate spin–orbit coupling from its effect in r²SCAN."}, "notes": ["VASP repeated G₀W₀ from r²SCAN on the ground state's structure, with its own PAW files, on 2 k-points. VASP also repeated the runs that extrapolate the basis, up to a cutoff of 165 eV in the screening, on a coarse mesh. The corrections for finer meshes and higher cutoffs are our DFT code's."], "caution": "Some of these results are doubtful; see the notes after them.", "values": {"band_gap_by_G₀W₀_from_r²SCAN_in_eV": 3.84, "least_direct_gap_by_G₀W₀_from_r²SCAN_in_eV": 3.84, "excess_of_the_least_direct_gap_over_the_band_gap_by_G₀W₀_from_r²SCAN_in_eV": 0}, "structure": {"cell": {"a": 5.627}, "sites": [["Cs", "1a", 0, 0, 0], ["Pb", "1b", 0.5, 0.5, 0.5], ["Cl", "3c", 0, 0.5, 0.5]], "relaxed_in": "r²SCAN+rVV10", "starting_structure": "a calculated one from the Materials Project"}, "notes_on_the_results": {"notes": ["Band gap by G₀W₀: 3.84 eV with VASP's runs in place of those of our DFT code, against 3.79 from our DFT code alone.", "G₀W₀ was repeated only on a coarser k-mesh and with the smaller bases, with no estimate of the repeat's own error. The corrections for finer meshes and for the largest basis are our DFT code's in both results, and are unchecked."]}, "run_times": {"this_calculation": ["VASP, G₀W₀@r²SCAN quasiparticle energies with their ground state, 3 runs (5 atoms, 2 k-points): from 90 s (432 bands, 100 eV screening cutoff) to 2.7 min (880 bands, 165 eV screening cutoff) on 16 vCPUs (AMD EPYC), summing to 5.7 min."]}}